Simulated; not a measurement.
{"formula": "Ca2ZnSbAs", "space_group": "P2_1/m", "property": "infrared spectrum", "method": {"name": "r²SCAN+rVV10, from the harmonic vibrations at Γ and the Born charges, with the response to a field in r²SCAN", "program": "dft", "known_error": "In our tests of r²SCAN on 200 measured infrared and Raman lines of 41 crystals, half of the frequencies were within 1.6% and nine in ten within 7%, soft ones worst, but no intensity was compared with a measurement."}, "notes": ["By symmetry, the optical modes are 10Ag + 5Bg, seen in Raman spectra alone; and 4Au + 8Bu, seen in infrared spectra alone.", "Only a few kinds of bond are examined in naming a mode's motion, so it may also stretch others.", "The lines are at their harmonic, transverse frequencies. Stability away from Γ wasn't calculated. Intensities are areas, averaged over directions and for a mole of the formula as it's written. A relative one has the largest as 100, and is null where symmetry forbids the line. Brackets give the direction of the field that is absorbed. Only the main shares of the kinetic energy are given.", "The values leave out spin–orbit coupling.", "The remaining notes are on the crystal's structure and ground state.", "Without spin–orbit coupling, a narrow gap in r²SCAN+rVV10 of a compound of Sb, Te, Hg or Tl can be too wide as well as too narrow."], "caution": "Some of these results are doubtful; see the notes after them.", "structure": {"cell": {"a": 7.446, "b": 4.3, "c": 8.848, "beta": 106.04}, "sites": [["Ca", "2e", 0.1772, 0.25, 0.3967], ["Ca", "2e", 0.2219, 0.25, 0.9696], ["Zn", "2e", 0.504, 0.25, 0.7301], ["Sb", "2e", 0.706, 0.25, 0.3043], ["As", "2e", 0.8295, 0.25, 0.8222]], "relaxed_in": "r²SCAN+rVV10", "starting_structure": "a calculated one from the Alexandria database"}, "values": {"infrared_active_lines": 12, "strongest_line_cm-1": 203, "its_intensity_km_per_mol": 403, "total_intensity_km_per_mol": 1568, "highest_polar_longitudinal_frequency_cm-1": 290, "lines": [{"frequency_cm-1": 42, "symmetry": "Ag", "relative_intensity": null, "raman_active": true, "kinetic_energy": "Sb 46%, As 28%, Ca 18%"}, {"frequency_cm-1": 48, "symmetry": "Ag", "relative_intensity": null, "raman_active": true, "kinetic_energy": "Zn 42%, Sb 37%"}, {"frequency_cm-1": 55, "symmetry": "Bg", "relative_intensity": null, "raman_active": true, "kinetic_energy": "Sb 54%, Zn 37%"}, {"frequency_cm-1": 70, "symmetry": "Bg", "relative_intensity": null, "raman_active": true, "kinetic_energy": "As 53%, Ca 37%"}, {"frequency_cm-1": 79, "symmetry": "Au (∥ b)", "relative_intensity": 2, "raman_active": false, "kinetic_energy": "As 32%, Zn 23%, Sb 22%"}, {"frequency_cm-1": 87, "symmetry": "Ag", "relative_intensity": null, "raman_active": true, "kinetic_energy": "Zn 48%, Ca 22%, Sb 20%"}, {"frequency_cm-1": 90, "symmetry": "Bu (⊥ b)", "relative_intensity": 11, "raman_active": false, "kinetic_energy": "Ca 49%, Zn 31%, As 16%"}, {"frequency_cm-1": 94, "symmetry": "Bu (⊥ b)", "relative_intensity": 7, "raman_active": false, "kinetic_energy": "Sb 48%, Zn 42%"}, {"frequency_cm-1": 111, "symmetry": "Ag", "relative_intensity": null, "raman_active": true, "kinetic_energy": "Sb 46%, As 30%, Ca 19%"}, {"frequency_cm-1": 115, "symmetry": "Bu (⊥ b)", "relative_intensity": 20, "raman_active": false, "kinetic_energy": "Ca 58%, As 22%"}, {"frequency_cm-1": 119, "symmetry": "Bu (⊥ b)", "relative_intensity": 30, "raman_active": false, "kinetic_energy": "Sb 53%, Ca 37%"}, {"frequency_cm-1": 127, "symmetry": "Ag", "relative_intensity": null, "raman_active": true, "kinetic_energy": "Ca 71%"}, {"frequency_cm-1": 137, "symmetry": "Ag", "relative_intensity": null, "raman_active": true, "kinetic_energy": "Ca 50%, Sb 27%, As 16%"}, {"frequency_cm-1": 152, "symmetry": "Au (∥ b)", "relative_intensity": 6, "raman_active": false, "kinetic_energy": "Ca 97%"}, {"frequency_cm-1": 157, "symmetry": "Bg", "relative_intensity": null, "raman_active": true, "kinetic_energy": "Ca 99%"}, {"frequency_cm-1": 164, "symmetry": "Ag", "relative_intensity": null, "raman_active": true, "kinetic_energy": "Ca 53%, Zn 23%"}, {"frequency_cm-1": 176, "symmetry": "Bg", "relative_intensity": null, "raman_active": true, "kinetic_energy": "Zn 56%, Sb 40%", "motion": "stretches Zn–Sb"}, {"frequency_cm-1": 177, "symmetry": "Au (∥ b)", "relative_intensity": 32, "raman_active": false, "kinetic_energy": "Zn 57%, Sb 40%", "motion": "stretches Zn–Sb"}, {"frequency_cm-1": 184, "symmetry": "Bu (⊥ b)", "relative_intensity": 22, "raman_active": false, "kinetic_energy": "Ca 44%, Zn 25%, As 22%"}, {"frequency_cm-1": 194, "symmetry": "Bu (⊥ b)", "relative_intensity": 92, "raman_active": false, "kinetic_energy": "Ca 58%, As 41%"}, {"frequency_cm-1": 202, "symmetry": "Ag", "relative_intensity": null, "raman_active": true, "kinetic_energy": "Ca 63%, As 35%"}, {"frequency_cm-1": 203, "symmetry": "Au (∥ b)", "relative_intensity": 100, "raman_active": false, "kinetic_energy": "Ca 56%, As 42%"}, {"frequency_cm-1": 209, "symmetry": "Bg", "relative_intensity": null, "raman_active": true, "kinetic_energy": "Ca 57%, As 40%"}, {"frequency_cm-1": 209, "symmetry": "Ag", "relative_intensity": null, "raman_active": true, "kinetic_energy": "Ca 86%"}, {"frequency_cm-1": 227, "symmetry": "Bu (⊥ b)", "relative_intensity": 5, "raman_active": false, "kinetic_energy": "Ca 95%"}, {"frequency_cm-1": 269, "symmetry": "Bu (⊥ b)", "relative_intensity": 62, "raman_active": false, "kinetic_energy": "Zn 52%, As 43%", "motion": "stretches Zn–As"}, {"frequency_cm-1": 279, "symmetry": "Ag", "relative_intensity": null, "raman_active": true, "kinetic_energy": "Zn 49%, As 43%", "motion": "stretches Zn–As"}]}, "ground_state": {"method": "r²SCAN+rVV10", "program": "dft", "energy_above_hull_meV_per_atom": 68, "magnetic_order": "none"}, "notes_on_the_results": {"notes": ["The second strongest line, at 194 cm⁻¹, is 92% as strong as the strongest, so a small error could make them change places.", "The Born charges, as means over directions and each element's atoms, are 2.37 for Ca, 1.34 for Zn, −2.95 for Sb and −3.13 for As. A line's dipole needn't follow from the mean Born charges, since their principal values run from −0.16 to 2.24 for Zn, from −3.93 to −2.12 for Sb and from −3.85 to −2.65 for As."]}, "run_times": {"this_property": ["r²SCAN+rVV10 finite-difference Γ-point phonons with their ground state (10 atoms, 96 k-points): 2.5 min on 16 vCPUs (Intel Xeon).", "r²SCAN DFPT permittivity and Born charges with their ground state (10 atoms, 96 k-points, 546-point k-mesh for the density and further k-points of its own for the field's response): 3.6 min on 16 vCPUs (AMD EPYC).", "Together these used 98 vCPU-minutes."]}}